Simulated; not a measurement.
{"material": "amorphous Si₀.₈La₀.₂O₁.₉ on monolayer MoTe₂", "family": "amorphous insulators on monolayer channels", "design": {"channel": "MoTe2", "host": "Si", "guest": "La", "share": 0.2, "nitrogen": 0}, "what": "one cell of amorphous Si₀.₈La₀.₂O₁.₉", "formula": "La8O76Si32", "method": "Quenched from the melt with the learned potential PET-MAD, which also gave the vibrations, and relaxed with its cell in r²SCAN (our DFT code). The gap with vibrations is from one snapshot, so its difference from the gap at rest is noisy. A gap is at Γ. It passes over one filled level for every 20 anions, and up to as many empty ones that are spread over fewer than ten atoms. The optical permittivity is from r²SCAN in VASP.", "check_against_measurements": {"summary": "This method failed its check, against 20 barriers for holes by photoemission on MoS₂ and WS₂ of one or more layers. A change of insulator was 1.31 eV off (root mean square), where 0.5 was allowed and predicting no change gives 1.28. The values were 1.0 eV off, and the worst, one each of TiO₂ and ZnO, 2.5 eV. Three changes of channel on silica were 0.95 eV off, against 0.57. Six conduction edges by internal photoemission were from 0.4 eV too low to 1.4 eV too high. These figures are from before hydrogen was tethered to the anions in the melt. The channel's gap, which the barrier for electrons subtracts, is unchecked, as are the density, the permittivity and the bonds.", "properties": {}}, "caveats": ["By our own rule, a cell is partly crystallised if its cations' strongest Bragg peak is over half a perfect crystal's. Glassy ones have 0.15 to 0.4 of it, and some lie between.", "The hybrid's gaps of these glasses can miss those of real films by about 2 eV either way. Silica's is 9.9 eV against a measured 8.9 (Afanas'ev and Stesmans, 2000)."], "quench_ps": 13.8, "partly_crystallised": false, "density_g_cm3": 3.158, "optical_permittivity_zz": 2.475, "gap_ev": {"r2scan": 4.885, "hse06": 6.26, "dielectric_dependent_pbe0": 8.524, "dielectric_dependent_pbe0_with_vibrations": 8.366}, "cations": {"La": {"anions_around": 6.625, "median_bond_angstrom": 2.517}, "Si": {"anions_around": 4.0, "median_bond_angstrom": 1.626}}, "largest_force_left_ev_angstrom": 0.024, "structure_from_learned_potential": {"lattice_angstrom": [[11.9, 0.0, 0.0], [0.0, 11.9, 0.0], [0.0, 0.0, 11.9]], "sites_fractional": [["O", 0.7126, 0.7448, 0.6633], ["O", 0.9192, 0.6009, 0.7154], ["O", 0.8074, 0.0544, 0.7372], ["O", 0.2502, 0.5838, 0.3816], ["Si", 0.1411, 0.3408, 0.2811], ["O", 0.4664, 0.2533, 0.4032], ["O", 0.5017, 0.2086, 0.9651], ["Si", 0.0497, 0.125, 0.3271], ["Si", 0.2412, 0.3558, 0.0638], ["Si", 0.2729, 0.8621, 0.5714], ["O", 0.383, 0.2, 0.736], ["La", 0.3901, 0.4555, 0.7877], ["Si", 0.9905, 0.9082, 0.8725], ["O", 0.645, 0.9716, 0.8625], ["Si", 0.8859, 0.9752, 0.6613], ["O", 0.8807, 0.5312, 0.2725], ["Si", 0.6869, 0.455, 0.7806], ["Si", 0.4669, 0.5296, 0.5356], ["Si", 0.3059, 0.6021, 0.9952], ["Si", 0.8357, 0.6291, 0.3559], ["O", 0.141, 0.3029, 0.9962], ["O", 0.6465, 0.2018, 0.2699], ["O", 0.9819, 0.0412, 0.596], ["O", 0.8957, 0.928, 0.1755], ["Si", 0.4958, 0.9676, 0.5105], ["Si", 0.9129, 0.5388, 0.8386], ["O", 0.2571, 0.3334, 0.3524], ["O", 0.7219, 0.7208, 0.8872], ["O", 0.3394, 0.5597, 0.584], ["O", 0.4308, 0.0598, 0.1252], ["O", 0.4471, 0.9902, 0.7773], ["La", 0.627, 0.3262, 0.487], ["O", 0.483, 0.476, 0.4128], ["O", 0.0269, 0.3902, 0.3389], ["O", 0.9257, 0.6411, 0.9299], ["O", 0.041, 0.0314, 0.8791], ["Si", 0.1317, 0.7671, 0.0356], ["Si", 0.8339, 0.7382, 0.9601], ["O", 0.1686, 0.1431, 0.6657], ["O", 0.5055, 0.4353, 0.6258], ["O", 0.5029, 0.6993, 0.3052], ["O", 0.7366, 0.4055, 0.6656], ["O", 0.4448, 0.0773, 0.5737], ["O", 0.3785, 0.6473, 0.1001], ["O", 0.2926, 0.1148, 0.3801], ["Si", 0.6932, 0.0851, 0.8048], ["O", 0.6028, 0.932, 0.5912], ["O", 0.8231, 0.8983, 0.5675], ["O", 0.6677, 0.7957, 0.442], ["O", 0.5426, 0.6436, 0.5248], ["O", 0.3079, 0.4595, 0.9999], ["O", 0.3061, 0.9001, 0.3043], ["Si", 0.736, 0.24, 0.1717], ["Si", 0.4705, 0.1022, 0.7036], ["O", 0.9921, 0.4311, 0.8266], ["O", 0.5318, 0.0051, 0.3837], ["Si", 0.9069, 0.7929, 0.1761], ["O", 0.2143, 0.74, 0.537], ["O", 0.2998, 0.119, 0.9496], ["O", 0.599, 0.1412, 0.7225], ["O", 0.2353, 0.8488, 0.0618], ["La", 0.0575, 0.2474, 0.8471], ["Si", 0.3929, 0.1563, 0.0412], ["O", 0.073, 0.1758, 0.4533], ["La", 0.4188, 0.8635, 0.1639], ["O", 0.3413, 0.2716, 0.1036], ["O", 0.1106, 0.5582, 0.564], ["O", 0.8336, 0.323, 0.2184], ["O", 0.2252, 0.3406, 0.7503], ["O", 0.5404, 0.7863, 0.7874], ["O", 0.9176, 0.1042, 0.3115], ["O", 0.7974, 0.1247, 0.13], ["O", 0.2022, 0.952, 0.4964], ["O", 0.7004, 0.6061, 0.3602], ["Si", 0.8898, 0.402, 0.3136], ["Si", 0.336, 0.238, 0.4181], ["Si", 0.5252, 0.9041, 0.8543], ["Si", 0.5948, 0.6846, 0.4017], ["O", 0.9904, 0.258, 0.6448], ["O", 0.4032, 0.8685, 0.5243], ["La", 0.2615, 0.9487, 0.884], ["Si", 0.6462, 0.7037, 0.7757], ["O", 0.7252, 0.0006, 0.298], ["La", 0.0048, 0.7255, 0.5969], ["O", 0.2981, 0.273, 0.5461], ["Si", 0.2354, 0.9912, 0.3682], ["O", 0.718, 0.1842, 0.8942], ["O", 0.8791, 0.866, 0.9376], ["O", 0.1747, 0.6401, 0.0113], ["La", 0.3785, 0.5291, 0.2607], ["Si", 0.2279, 0.6036, 0.5117], ["O", 0.1132, 0.0082, 0.308], ["Si", 0.6981, 0.8391, 0.5656], ["O", 0.4513, 0.8836, 0.962], ["O", 0.7873, 0.4886, 0.8654], ["O", 0.6016, 0.373, 0.8583], ["O", 0.6787, 0.1437, 0.4757], ["O", 0.2481, 0.8789, 0.7008], ["O", 0.9537, 0.8817, 0.7384], ["O", 0.0875, 0.8178, 0.9109], ["Si", 0.0539, 0.1552, 0.5856], ["O", 0.1878, 0.4176, 0.1767], ["O", 0.0307, 0.7649, 0.1269], ["O", 0.8259, 0.3817, 0.4315], ["Si", 0.6407, 0.0906, 0.3591], ["Si", 0.6217, 0.2673, 0.9486], ["La", 0.934, 0.4376, 0.5909], ["O", 0.6099, 0.572, 0.7693], ["O", 0.1007, 0.2171, 0.2405], ["O", 0.8124, 0.7361, 0.0942], ["Si", 0.8352, 0.0357, 0.227], ["O", 0.8811, 0.7468, 0.3009], ["O", 0.8912, 0.6246, 0.4801], ["O", 0.352, 0.6187, 0.8694], ["O", 0.6736, 0.3043, 0.069], ["Si", 0.2681, 0.2401, 0.6713]]}, "structure_after_r2scan": {"lattice_angstrom": [[11.806, -0.176, 0.014], [-0.176, 11.939, 0.176], [0.014, 0.176, 12.041]], "sites_fractional": [["O", 0.7154, 0.7434, 0.6643], ["O", 0.918, 0.6045, 0.7171], ["O", 0.8132, 0.0545, 0.7389], ["O", 0.248, 0.5969, 0.3934], ["Si", 0.1413, 0.3396, 0.2829], ["O", 0.4725, 0.2548, 0.3959], ["O", 0.489, 0.2122, 0.9629], ["Si", 0.0544, 0.1223, 0.3302], ["Si", 0.2334, 0.3693, 0.066], ["Si", 0.274, 0.8637, 0.5836], ["O", 0.3947, 0.1982, 0.7278], ["La", 0.3943, 0.4655, 0.795], ["Si", 0.9935, 0.9064, 0.8698], ["O", 0.6482, 0.9641, 0.8583], ["Si", 0.8897, 0.9768, 0.6631], ["O", 0.8781, 0.5267, 0.2778], ["Si", 0.6863, 0.4537, 0.7811], ["Si", 0.4629, 0.5262, 0.5407], ["Si", 0.309, 0.6108, 0.9982], ["Si", 0.8349, 0.6243, 0.3571], ["O", 0.1271, 0.3334, 0.9965], ["O", 0.6401, 0.1875, 0.2577], ["O", 0.988, 0.044, 0.5986], ["O", 0.8926, 0.9247, 0.1721], ["Si", 0.4985, 0.9632, 0.5121], ["Si", 0.9149, 0.5367, 0.838], ["O", 0.2595, 0.3346, 0.3513], ["O", 0.7212, 0.7159, 0.8865], ["O", 0.3373, 0.5592, 0.5914], ["O", 0.377, 0.0495, 0.0776], ["O", 0.45, 0.9894, 0.7795], ["La", 0.6253, 0.3226, 0.4945], ["O", 0.4729, 0.4747, 0.42], ["O", 0.0253, 0.384, 0.3376], ["O", 0.9259, 0.6367, 0.9299], ["O", 0.0448, 0.0302, 0.877], ["Si", 0.1287, 0.7653, 0.033], ["Si", 0.8343, 0.7317, 0.9589], ["O", 0.178, 0.1469, 0.6608], ["O", 0.5015, 0.433, 0.6316], ["O", 0.5039, 0.7027, 0.3116], ["O", 0.7347, 0.406, 0.6682], ["O", 0.4497, 0.0726, 0.5714], ["O", 0.3761, 0.6591, 0.1041], ["O", 0.2947, 0.1175, 0.3845], ["Si", 0.6958, 0.0811, 0.8024], ["O", 0.6071, 0.9289, 0.5898], ["O", 0.827, 0.9018, 0.5693], ["O", 0.6745, 0.793, 0.4451], ["O", 0.5433, 0.6397, 0.5276], ["O", 0.3138, 0.4701, 0.0095], ["O", 0.3136, 0.9071, 0.309], ["Si", 0.736, 0.2341, 0.1686], ["Si", 0.4759, 0.0983, 0.6986], ["O", 0.9917, 0.4307, 0.819], ["O", 0.5337, 0.0015, 0.3858], ["Si", 0.9024, 0.7897, 0.1719], ["O", 0.2132, 0.7399, 0.5579], ["O", 0.2697, 0.1549, 0.9188], ["O", 0.6073, 0.1357, 0.7136], ["O", 0.2307, 0.8501, 0.0633], ["La", 0.0781, 0.2462, 0.8482], ["Si", 0.3637, 0.1686, 0.0176], ["O", 0.0764, 0.1768, 0.4524], ["La", 0.4097, 0.8642, 0.1583], ["O", 0.3234, 0.2719, 0.095], ["O", 0.1055, 0.558, 0.5695], ["O", 0.8276, 0.3205, 0.223], ["O", 0.2404, 0.3424, 0.7437], ["O", 0.5407, 0.7826, 0.7834], ["O", 0.9224, 0.0973, 0.3105], ["O", 0.804, 0.1243, 0.1301], ["O", 0.2061, 0.9481, 0.5007], ["O", 0.6976, 0.6032, 0.3639], ["Si", 0.8871, 0.3967, 0.3177], ["Si", 0.3409, 0.2413, 0.4158], ["Si", 0.5257, 0.8966, 0.8512], ["Si", 0.5968, 0.6838, 0.4061], ["O", 0.9997, 0.2593, 0.6443], ["O", 0.4042, 0.8639, 0.5337], ["La", 0.2644, 0.9604, 0.8923], ["Si", 0.6466, 0.7015, 0.7757], ["O", 0.7279, 0.9969, 0.2996], ["La", 0.0002, 0.7281, 0.5957], ["O", 0.3098, 0.2781, 0.5417], ["Si", 0.2401, 0.9914, 0.3739], ["O", 0.7078, 0.1769, 0.8942], ["O", 0.882, 0.8606, 0.9363], ["O", 0.1751, 0.6417, 0.0109], ["La", 0.3733, 0.5426, 0.271], ["Si", 0.2259, 0.6072, 0.523], ["O", 0.1165, 0.0065, 0.3156], ["Si", 0.7017, 0.8382, 0.5661], ["O", 0.4538, 0.8732, 0.9597], ["O", 0.7869, 0.4861, 0.8653], ["O", 0.5999, 0.369, 0.8576], ["O", 0.6849, 0.1458, 0.4671], ["O", 0.2511, 0.8886, 0.7097], ["O", 0.9555, 0.8814, 0.7386], ["O", 0.0909, 0.8182, 0.9084], ["Si", 0.061, 0.1593, 0.5852], ["O", 0.1879, 0.4235, 0.1817], ["O", 0.0261, 0.762, 0.1223], ["O", 0.825, 0.376, 0.4363], ["Si", 0.6446, 0.0871, 0.3568], ["Si", 0.6161, 0.262, 0.9467], ["La", 0.9335, 0.4366, 0.5975], ["O", 0.6089, 0.5691, 0.7703], ["O", 0.1049, 0.216, 0.241], ["O", 0.8082, 0.7307, 0.0912], ["Si", 0.8386, 0.0318, 0.2262], ["O", 0.8786, 0.7421, 0.2965], ["O", 0.8905, 0.6221, 0.4797], ["O", 0.3574, 0.6277, 0.8745], ["O", 0.6737, 0.2958, 0.064], ["Si", 0.2808, 0.2433, 0.6666]]}, "run_times": ["r²SCAN and HSE06 on the channel in our DFT code, 2 runs (3 to 12 atoms): 17 to 235 s each on 16 vCPUs (AMD EPYC, Intel Xeon).", "melt, quench and vibrations of the glass with PET-MAD, 6 runs (116 atoms): 2,178 to 2,872 s each on 4 vCPUs (AMD EPYC).", "r²SCAN relaxation of the glass in our DFT code, 6 runs (116 atoms): 149 to 492 s each on 16 vCPUs (AMD EPYC).", "levels of the glass in our DFT code, once with HSE06 and twice with dielectric-dependent PBE0, 6 runs (116 atoms): 288 to 485 s each on 16 vCPUs (AMD EPYC, Intel Xeon).", "melt and quench of the film with PET-MAD, 16 runs (157 atoms): 2,256 to 3,420 s each on 4 vCPUs (AMD EPYC).", "relaxation of the sheet on the film with PET-MAD and D3, 16 runs (193 atoms): 603 to 2,028 s each on 4 vCPUs (AMD EPYC).", "r²SCAN+rVV10 relaxation of the stack in our DFT code, 16 runs (193 atoms): 109 to 345 s each on 16 vCPUs (AMD EPYC, Intel Xeon)."]}